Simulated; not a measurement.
{"formula": "AgSeCl5", "space_group": "C2/c", "property": "band gap", "method": {"name": "HSE06, without phonons or spin–orbit coupling, but for the values that name the coupling", "program": "dft", "known_error": "In our tests on 80 compounds of Cu or Ag, HSE06 missed the measured gap by 0.35 eV on average, and was usually too narrow."}, "notes": ["HSE06's band edges were sought on its k-mesh, at points where the ground state's bands lie at or near their edges, and where its own levels pointed to a narrower gap. So a place that symmetry doesn't fix is usually taken from those bands, and is only rough.", "Coordinates of k are in the reciprocal axes of the conventional cell."], "caution": "The crystal's structure or ground state is in some doubt; see the notes after the results.", "values": {"band_gap_eV": 2.6, "gap_type": "indirect", "valence_top_at": "near k = (0.5, 0, 0)", "conduction_bottom_at": "zone-boundary point k = (0, 1, 0)", "least_direct_gap_eV": 2.69, "least_direct_gap_at": "near k = (0.53, 0, −0.02)", "band_gap_with_spin_orbit_eV": 2.53}, "structure": {"cell": {"a": 9.844, "b": 13.353, "c": 6.331, "beta": 117.16}, "sites": [["Ag", "4a", 0, 0, 0], ["Se", "4e", 0, 0.413, 0.25], ["Cl", "4e", 0, 0.8673, 0.25], ["Cl", "8f", 0.1471, 0.3067, 0.1981], ["Cl", "8f", 0.1745, 0.4286, 0.6735]], "relaxed_in": "r²SCAN+rVV10", "starting_structure": "a calculated one from the Alexandria database"}, "ground_state": {"method": "r²SCAN+rVV10", "program": "dft", "energy_above_hull_meV_per_atom": 66, "band_gap_eV": 1.77, "magnetic_order": "none"}, "notes_on_the_results": {"notes": ["The gap with spin–orbit coupling is HSE06's, less the 0.07 eV that the coupling takes from the gap in r²SCAN on this structure.", "The remaining notes are on the crystal's structure and ground state.", "Another structure of this formula, one from Alexandria in space group P-1, lies 7 meV per atom below the crystal."]}, "run_times": {"this_property": ["HSE06 single point with band energies (14 atoms, 24 k-points, bands at 4 k-points): 40 s on 16 vCPUs (Intel Xeon).", "r²SCAN single point, 2 runs (14 atoms): 11 s (24 k-points) and 28 s (105 k-points) on 4 vCPUs (Intel Xeon).", "r²SCAN single point with band energies, 2 runs (14 atoms, 24 k-points): 7 s (bands at 42 k-points) and 8 s (bands at 92 k-points) on 16 vCPUs.", "r²SCAN single point with band energies (14 atoms, 24 k-points, bands at 10 k-points): 13 s on 4 vCPUs (Intel Xeon).", "r²SCAN+SOC single point with band energies (14 atoms, 24 k-points, with a search for the band edges over many further k-points): 20 s on 16 vCPUs (Intel Xeon).", "Together these used 23 vCPU-minutes.", "Of these, the runs added for a study of the band edges with spin–orbit coupling (methods run: r²SCAN, r²SCAN+SOC) used 13 vCPU-minutes.", "A calculation may also rest on runs that weren't added for it."]}}